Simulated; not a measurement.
{"property": "XPS core-level shifts at a defect", "host": "SiGe, ordered as zinc blende (the real alloy is random)", "formula": "SiGe", "space_group": "F-43m", "defect": "Cd on a site of Si", "symbol": "Cd_Si(-2)", "charge": -2, "series": ["Core-level shifts of the host's atoms around a guest on a site of Si in SiGe, ordered as zinc blende (the real alloy is random)"], "method": "Every value is calculated by DFT, and not measured, in the plane-wave PAW program VASP 6.6.1. The cell has 216 sites, on a lattice from r²SCAN in our DFT code, with one mean-value k-point, a cutoff of 410 eV, a finer grid for the density than usual and the PAW files Cd, Ge_GW and Si_GW. The Ge that gets a hole has Ge_d_GW instead, whose d shell is in the valence, both with the hole and without, but not in the relaxation or the table of atoms. The start is the lowest state of this charge in an earlier search of many sites, shapes and spins, in r²SCAN and HSE06. Its relaxation is in the meta-GGA r²SCAN, as a closed shell. That state's bonds, charges and core levels are used to choose at most three atoms, within 5.5 Å of the defect. On that structure, r²SCAN, the screened hybrid HSE06 and the GGA PBEsol give each one's binding energy as the difference of two total energies (ΔSCF), without and with a whole core hole. Its electron leaves the cell, the valence electrons relax, and the atoms and the other core electrons are held. The hole has no spin, and there is no spin–orbit coupling. Such an energy holds a constant of the PAW file, so only its shift is given, from a reference in the same supercell. Our own code aligns each cell with the perfect one by its far atoms' core levels, and takes out the potential of a charged defect's images, as Kumagai and Oba's point charges (Phys. Rev. B 89, 195205) in the crystal's calculated static permittivity. Bader charges are from critic2, with the smooth valence density summed in the whole density's basins, so they can differ from all-electron ones. The warm-ups start from neutral atoms' density, which in a charged cell draws a harmless warning from VASP's mixer (BRMIX).", "definitions": "A positive shift is to a higher binding energy. It's that between two peaks of one sample, with one Fermi level, in the limit of few defects. A defect that moves the Fermi level also moves all the peaks together, which isn't counted. A charged defect's own potential is counted, with no screening by free carriers or by a nearby defect of the other sign. The initial-state part is from the Kohn–Sham core level in the ground state, and the screening part is the rest, which is negative where the electrons screen the hole better than at the reference. The final state is the one that an SCF with a closed shell reached, and there are no satellites, widths or intensities. Few atoms lie beside a dilute defect, so a shift doesn't show that its peak could be seen. A small v is a vacancy.", "lab_check": "This method missed its lab check, whose mark was a mean miss of 25%. On 36 shifts of a host's atom with one or two known bonds changed, r²SCAN's mean miss was 0.63 eV, or 56% of the measured shifts' mean size (59% in HSE06 and 52% in PBEsol). Of the 34 that were measured at 0.3 eV or more, it gave 33 the right sign and 1 almost no shift, but it gave the smaller shift of Si–H in silicon the wrong sign. All are lines of O, C, Si, Ge or As, so no metal's line was checked, and none was measured at a lone defect in a bulk crystal. They are of the same bond at a surface, at an interface or in a film, where its strain, screening and charge differ. Our shift was too large in 13 of the 14 where our defect was charged (mostly O–H), and too small in 15 of the 22 where it was neutral. On 6 shifts between two forms of a guest, mostly in heavily doped or implanted samples, r²SCAN's mean miss was 2.55 eV (89%), with every sign right. Most of that miss is from two shifts in SiO₂ between forms of opposite charge, which it made about 2.5 times too large.", "known_error": "In our tests in r²SCAN, a cell about twice as large moved 35 shifts at 16 charged defects by a mean 0.02 eV (1.5% of their mean size) and at most 0.08, and 12 shifts at 6 neutral ones by a mean 0.04 eV (6%) and at most 0.15, at a deep defect in silicon. A cutoff of 600 eV with harder PAW files for the light elements moved 20 shifts by a mean 0.01 eV (0.7%). Like atoms' core levels in the perfect cells differ by up to 0.04 eV, and mostly by under 0.01, so a shift of under 0.1 eV means little. Searching 47 defects again, with three times the random moves, found a state that was over 0.1 eV lower at 5 of their 154 stable charges (3%), all in oxides.", "notes": ["Cd's own line isn't given, as this defect is the reference for Cd's other forms in this crystal.", "With one k-point, atoms that should be alike beside a deep defect in silicon can differ in their places and shifts, and the most shifted of them is the one given. This host's narrow gap probably gives it the same error.", "In our tests on a few gas molecules, the frozen core of this PAW file for Si made Si 2p shifts about 10% larger than all-electron ΔSCF's in PySCF with bonds to F or Cl, and about 20% with bonds to O."], "lines": [{"line": "Ge 2p", "atom": "Ge4", "which": "the Ge whose bonds the defect changes most, or one of several such, which is on or near a site of its own, 2.5 Å from the nearest part of the defect", "neighbours_in_r²SCAN": "3 Si at 2.36 to 2.37 Å and 1 Cd at 2.51 Å", "against": "the line of Ge in the perfect crystal", "shift_eV": {"r²SCAN": -1.2, "HSE06": -1.23, "PBEsol": -1.09}, "agreement_between_methods": "The three methods agree on the sign. They span 0.14 eV, or 12% of their mean size.", "parts_in_r²SCAN_eV": {"initial_state": -1.15, "screening": -0.05}, "alignment_and_images_included_in_r²SCAN_eV": -0.38, "reference_sites_in_r²SCAN": [{"neighbours": "4 Si at 2.40 Å", "Bader_charge_e": -0.35}]}, {"line": "Si 2p", "atom": "Si6", "which": "of the Si at and around the defect, the one with the largest initial-state shift, which is on or near a site of its own, 3.9 Å from the nearest part of the defect", "neighbours_in_r²SCAN": "4 Ge at 2.37 to 2.41 Å", "against": "the line of Si in the perfect crystal", "shift_eV": {"r²SCAN": -0.57, "HSE06": -0.58, "PBEsol": -0.54}, "agreement_between_methods": "The three methods agree on the sign. They span 0.04 eV, or 7% of their mean size.", "parts_in_r²SCAN_eV": {"initial_state": -0.57, "screening": 0.0}, "alignment_and_images_included_in_r²SCAN_eV": -0.37, "reference_sites_in_r²SCAN": [{"neighbours": "4 Ge at 2.40 Å", "Bader_charge_e": 0.35}]}], "structure_in_r²SCAN": {"shape": "One Cd lies on a 4-fold site of Si, with 4 Ge at 2.51 to 2.52 Å.", "largest_force_eV_per_Å": 0.03, "triplet_above_the_closed_shell_at_this_structure_and_k_point_eV": 0.83, "nearest_and_most_shifted_atoms": {"columns": "atom, x, y and z (Å from the defect's middle), and initial-state shift (eV; Ge 2p and Si 2p) from its own site in the perfect crystal, or for one of the defect's own atoms from its reference. The initial-state shifts of Ge are rough here, with the d shell frozen, which has moved them by up to 0.6 eV, or more than their size", "rows": ["Cd1 0.000 0.000 0.000 –", "Ge2 1.459 1.448 -1.447 -1.25", "Ge3 -1.448 1.447 1.459 -1.25", "Ge4 -1.448 -1.459 -1.447 -1.25", "Ge5 1.454 -1.453 1.454 -1.21", "Si6 0.042 2.786 -2.787 -0.57", "Si7 -2.787 2.786 0.042 -0.56", "Si8 -2.787 -0.042 -2.787 -0.57", "Si9 2.792 -2.792 0.036 -0.56", "Si10 0.036 -2.792 2.792 -0.56", "Si11 2.792 -0.036 2.792 -0.56", "Si12 -0.036 2.793 2.796 -0.56", "Si13 2.796 0.036 -2.793 -0.56", "Si14 2.796 2.793 -0.036 -0.56", "Si15 -2.793 0.036 2.796 -0.56", "Si16 -0.036 -2.796 -2.793 -0.56", "Si17 -2.793 -2.796 -0.036 -0.56"]}, "primitive_cell_Å": ["2.7734 -2.7734 0.0000", "-2.7734 0.0000 -2.7734", "2.7734 2.7734 0.0000"], "supercell_matrix": [[3, 6, 3], [3, 0, 3], [3, 0, -3]], "nearest_image_Å": 16.6}, "run_times": ["r²SCAN relaxation in VASP, with core levels and a triplet's single point (216 atoms): 1,395 s on 16 vCPUs (AMD EPYC).", "r²SCAN relaxation of the perfect cell in VASP, with core levels (216 atoms): 697 s on 16 vCPUs (AMD EPYC).", "r²SCAN single point in VASP, and its Bader charges in critic2, 2 runs (216 atoms): 621 to 859 s each on 16 vCPUs (AMD EPYC).", "r²SCAN single points without a core hole and with each, in VASP, from a semilocal warm-up, 4 runs (216 atoms): 811 to 1,031 s each on 16 vCPUs (AMD EPYC, Intel Xeon).", "HSE06 single point without a core hole, in VASP, from a semilocal warm-up, 4 runs (216 atoms): 1,361 to 2,367 s each on 16 vCPUs (AMD EPYC, Intel Xeon).", "HSE06 single point with a core hole, in VASP, from a semilocal warm-up, 4 runs (216 atoms): 1,538 to 3,208 s each on 16 vCPUs (AMD EPYC, Intel Xeon).", "PBEsol single points without a core hole and with each, in VASP, from a semilocal warm-up, 4 runs (216 atoms): 280 to 550 s each on 16 vCPUs (AMD EPYC, Intel Xeon).", "PBEsol single point without a core hole, in VASP, from a semilocal warm-up (216 atoms): 227 s on 16 vCPUs (Intel Xeon)."]}